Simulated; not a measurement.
{"material": "V₂C on GaSb(001)", "family": "metallic compounds on III–V and II–VI semiconductors", "design": {"semiconductor": "GaSb", "face": "(001)", "contact": "V2C"}, "name": "V₂C on GaSb(001)", "semiconductor": "GaSb", "semiconductor_face": "(001)", "contact": "V2C", "contact_structure": "relaxed from COD 1533881", "contact_space_group": "Pbcn", "spin": "none, so any magnetic order is left out", "terminating_element": null, "segregated_element": null, "method": "Periodic cells of alternating semiconductor and contact, each with two interfaces and its own orientation of the contact, which takes the strain. The learned potential PET-MAD chose each cell's endings and arrangement. Our DFT code then relaxed all but the semiconductor's middle in r²SCAN (PAW, 480 eV). A barrier joins r²SCAN's Fermi level to the bulk's HSE06 band edges through the electrostatic potential in that middle, with spin–orbit coupling in the valence edge. It and the interface energy are means of the cell's two interfaces. The interface energy is against the bulk semiconductor and the strained contact, whose strain energy is the learned potential's, at the chemical potentials given, which are in the middle of any range that is left free, and against the pure element for any added atoms. That with no reservoir has each cell at the potentials that favour it least, of those that the two crystals allow. A relaxation has settled once its forces are under 0.12 eV/Å and the next step promises under 0.03 eV, or once they are under 0.35 eV/Å and two steps have gained under 0.03 eV.", "check_against_measurements": {"summary": "This method failed its comparison with measurements on such contacts. Against 47 published barriers of cleanly laid contacts on III–V crystals, nearly all pure metals and two on an antimony-covered face, it was 0.30 eV off (root mean square), and 0.19 eV too low on average. The difference between two contacts on one crystal was 0.22 eV off, which is worse than the 0.17 eV of predicting none, though the difference between two semiconductors under one metal did beat that. These compounds, the ordered alloys and interface energies are unchecked. So these values are this method's, and aren't known to be a real contact's.", "properties": {}}, "notes": ["with one cell, the barrier is that of the arrangement found, and another search could give a different one", "every interface is clean and at 0 K; the search lets the outer 3 to 4 Å of each crystal mix, which for a reactive metal can take up most or all of the contact, as that may be only 11 Å thick", "the search is short and can miss the lowest arrangement, and the barriers have no image lowering or band bending", "the k-mesh is shifted to leave out the zone's centre, so states at a band's very edge aren't sampled; a negative barrier means that the Fermi level lies in the band, and its size is rough", "VASP supplied the band edges' small steps from the k-mesh to the true extrema, and the spin–orbit shift"], "caution": "Some of these results are doubtful; see the notes after them.", "electron_barrier_eV": 0.5, "hole_barrier_eV": 0.04, "hse06_band_gap_eV": 0.54, "interface_energy_J_per_m2": 1.14, "interface_energy_with_no_reservoir_J_per_m2": 1.62, "values_are": "means over the cells", "cells_without_a_result": 0, "barrier_standard_error_eV": 0.14, "barrier_standard_error_is": "from the 0.14 eV by which such a contact's cells usually scatter", "chemical_potentials_against_the_elements_eV": {"Ga": -0.23, "Sb": -0.23, "V": -0.45, "C": -0.9}, "cells": [{"contact_face": "(110)", "contact_strains_percent": [5.4, -2.3], "area_angstrom2": 112.8, "formula": "C36Ga48Sb54V84", "electron_barrier_eV": 0.5, "hole_barrier_eV": 0.04, "interface_energy_J_per_m2": 1.14, "k_mesh": [4, 2, 1], "largest_force_eV_per_angstrom": 0.098, "relaxation_settled": true, "thickest_mixed_layer_angstrom": 0.0, "contact_atoms": 120, "contact_atoms_over_3.6_angstrom_from_the_semiconductors": 73, "structure_from_the_learned_potential": {"lattice_angstrom": [[8.672, 0.0, 0.0], [0.0, 13.008, 0.0], [4.299, 3.864, 38.0]], "species": ["V", "V", "V", "V", "V", "V", "C", "C", "C", "C", "C", "C", "V", "V", "V", "C", "V", "V", "V", "C", "C", "C", "C", "C", "V", "V", "V", "V", "V", "V", "V", "V", "V", "V", "V", "V", "Sb", "Sb", "Sb", "Sb", "Sb", "Sb", "Ga", "Ga", "Ga", "Ga", "Ga", "Ga", "Sb", "Sb", "Sb", "Sb", "Sb", "Sb", "Ga", "Ga", "Ga", "Ga", "Ga", "Ga", "Sb", "Sb", "Sb", "Sb", "Sb", "Sb", "Ga", "Ga", "Ga", "Ga", "Ga", "Ga", "Sb", "Sb", "Sb", "Sb", "Sb", "Sb", "Ga", "Ga", "Ga", "Ga", "Ga", "Ga", "Sb", "Sb", "Sb", "Sb", "Sb", "Sb", "Ga", "Ga", "Ga", "Ga", "Ga", "Ga", "Sb", "Sb", "Sb", "Sb", "Sb", "Sb", "Ga", "Ga", "Ga", "Ga", "Ga", "Ga", "Sb", "Sb", "Sb", "Sb", "Sb", "Sb", "Ga", "Ga", "Ga", "Ga", "Ga", "Ga", "Sb", "Sb", "Sb", "Sb", "Sb", "Sb", "Ga", "Ga", "Ga", "Ga", "Ga", "Ga", "Sb", "Sb", "Sb", "Sb", "Sb", "Sb", "V", "V", "V", "V", "V", "V", "V", "V", "V", "V", "V", "V", "C", "C", "C", "V", "C", "V", "C", "V", "V", "V", "C", "V", "C", "C", "C", "C", "V", "C", "V", "C", "V", "V", "V", "V", "V", "V", "V", "V", "V", "V", "V", "V", "V", "V", "V", "V", "V", "V", "V", "V", "V", "V", "C", "C", "C", "C", "C", "C", "C", "C", "C", "C", "C", "C", "V", "V", "V", "V", "V", "V", "V", "V", "V", "V", "V", "V", "V", "V", "V", "V", "V", "V"], "cartesian_positions_angstrom": [[7.524, 1.209, -16.921], [1.754, 9.886, -16.899], [2.768, 1.884, -16.895], [5.666, 10.558, -16.878], [-0.124, 6.228, -16.922], [4.64, 5.548, -16.894], [0.828, 8.036, -16.899], [6.608, 12.37, -16.88], [3.713, 3.699, -16.9], [0.812, 1.504, -16.892], [3.712, 10.179, -16.863], [6.595, 5.845, -16.892], [0.39, 3.332, -16.059], [2.305, 6.947, -16.037], [5.172, 2.614, -16.0], [1.34, 5.165, -16.027], [3.298, 12.004, -15.986], [8.079, 11.29, -15.986], [6.185, 7.676, -16.014], [7.123, 3.012, -15.991], [1.359, 11.694, -15.949], [7.134, 9.502, -15.974], [4.226, 0.832, -15.957], [4.25, 7.35, -15.949], [6.842, 4.884, -15.162], [0.055, 8.584, -15.152], [5.842, -0.07, -15.142], [3.954, 9.231, -15.116], [1.086, 0.587, -15.132], [2.92, 4.249, -15.174], [7.169, 1.969, -14.246], [6.302, 9.96, -14.23], [1.471, 10.647, -14.21], [3.355, 1.288, -14.211], [0.496, 5.542, -14.315], [4.323, 6.322, -14.219], [6.998, 7.102, -13.471], [2.076, 7.888, -13.494], [4.924, 3.616, -13.465], [0.997, 2.896, -13.444], [7.93, 12.261, -13.44], [4.066, 11.5, -13.375], [3.083, 6.555, -11.309], [6.663, 2.148, -11.695], [6.312, 10.788, -11.647], [2.842, 1.965, -11.627], [1.911, 10.854, -11.616], [5.664, 6.575, -11.216], [2.297, 8.732, -9.926], [6.544, 4.326, -10.039], [2.348, 4.252, -10.112], [6.332, -0.012, -10.04], [2.032, 12.993, -9.977], [6.466, 8.731, -9.881], [0.059, 8.629, -8.464], [0.099, 4.346, -8.56], [8.521, 0.003, -8.471], [4.367, 8.744, -8.295], [4.207, 13.002, -8.452], [4.407, 4.304, -8.446], [4.331, 2.157, -6.897], [4.346, 6.49, -6.894], [4.33, 10.902, -6.837], [-0.008, 2.187, -6.943], [0.022, 6.47, -6.926], [-0.006, 10.83, -6.925], [6.504, 10.84, -5.366], [6.504, 2.168, -5.366], [6.504, 6.504, -5.366], [2.168, 10.84, -5.366], [2.168, 2.168, -5.366], [2.168, 6.504, -5.366], [6.504, 13.008, -3.833], [6.504, 4.336, -3.833], [6.504, 8.672, -3.833], [2.168, 13.008, -3.833], [2.168, 4.336, -3.833], [2.168, 8.672, -3.833], [0.0, 8.672, -2.3], [0.0, 0.0, -2.3], [0.0, 4.336, -2.3], [4.336, 8.672, -2.3], [4.336, 0.0, -2.3], [4.336, 4.336, -2.3], [0.0, 10.84, -0.766], [0.0, 2.168, -0.766], [0.0, 6.504, -0.766], [4.336, 10.84, -0.766], [4.336, 2.168, -0.766], [4.336, 6.504, -0.766], [2.168, 6.504, 0.766], [2.168, 10.84, 0.766], [2.168, 2.168, 0.766], [6.504, 6.504, 0.766], [6.504, 10.84, 0.766], [6.504, 2.168, 0.766], [2.168, 8.672, 2.3], [2.168, 13.008, 2.3], [2.168, 4.336, 2.3], [6.504, 8.672, 2.3], [6.504, 13.008, 2.3], [6.504, 4.336, 2.3], [4.336, 4.336, 3.833], [4.336, 8.672, 3.833], [4.336, 0.0, 3.833], [0.0, 4.336, 3.833], [0.0, 8.672, 3.833], [0.0, 0.0, 3.833], [4.336, 6.504, 5.366], [4.336, 10.84, 5.366], [4.336, 2.168, 5.366], [0.0, 6.504, 5.366], [0.0, 10.84, 5.366], [0.0, 2.168, 5.366], [6.479, 2.086, 6.914], [6.524, 6.578, 6.94], [6.536, 10.764, 7.039], [2.186, 2.147, 6.832], [2.18, 6.538, 6.888], [2.127, 10.876, 6.891], [2.225, 4.324, 8.282], [6.537, 4.304, 8.318], [2.103, 0.059, 8.404], [1.997, 8.719, 8.422], [6.324, 8.608, 8.671], [6.546, -0.006, 8.623], [0.08, 3.69, 9.682], [4.358, 4.259, 9.872], [4.25, 12.663, 10.049], [0.13, 0.852, 10.189], [8.554, 8.51, 10.218], [3.041, 9.514, 10.734], [0.764, 11.07, 11.427], [5.75, 10.264, 11.487], [3.795, 6.532, 11.477], [8.522, 5.713, 11.493], [2.791, 1.748, 11.493], [6.391, 2.309, 11.61], [0.322, 2.774, 12.2], [3.411, 11.689, 12.29], [7.288, 12.713, 12.298], [1.454, 7.914, 12.339], [6.393, 7.465, 12.369], [4.351, 3.863, 12.403], [0.911, 0.224, 13.172], [3.842, 8.871, 13.172], [7.738, 9.448, 13.161], [4.716, 0.76, 13.214], [1.92, 5.176, 13.257], [6.671, 4.512, 13.261], [6.364, 12.903, 14.036], [0.642, 8.554, 14.027], [3.488, 10.708, 14.042], [1.536, 10.412, 14.043], [6.382, 6.382, 14.06], [5.445, 11.106, 14.063], [0.584, 2.052, 14.067], [8.338, 6.761, 14.092], [4.437, 6.071, 14.088], [2.528, 2.454, 14.101], [3.479, 4.238, 14.125], [7.31, 1.723, 14.125], [1.137, 12.224, 14.926], [6.938, 10.04, 14.92], [4.043, 7.898, 14.94], [3.996, 1.362, 14.97], [7.857, 11.855, 14.928], [1.135, 5.692, 14.982], [2.094, 7.507, 14.954], [6.906, 3.556, 14.991], [6.003, 8.199, 14.956], [0.197, 3.844, 14.979], [4.947, 3.174, 15.013], [3.091, 12.505, 14.996], [6.575, 5.406, 15.822], [0.775, 1.039, 15.798], [3.687, 9.724, 15.792], [2.682, 4.745, 15.857], [5.563, 0.395, 15.808], [8.483, 9.063, 15.785], [7.092, 2.53, 16.754], [1.297, 11.19, 16.715], [4.2, 6.86, 16.73], [3.186, 1.858, 16.749], [6.097, 10.54, 16.711], [0.307, 6.198, 16.742], [6.681, 7.752, 17.542], [0.89, 3.406, 17.57], [3.785, 12.078, 17.557], [4.807, 4.073, 17.586], [7.7, 12.749, 17.566], [1.92, 8.412, 17.562], [5.757, 5.891, 17.59], [8.648, 1.549, 17.59], [2.862, 10.225, 17.57], [2.847, 3.706, 17.608], [5.741, 12.385, 17.577], [8.635, 8.051, 17.575], [0.505, 5.212, 18.495], [3.397, 0.873, 18.491], [6.293, 9.556, 18.462], [6.275, 3.037, 18.508], [0.489, 11.709, 18.487], [3.386, 7.376, 18.482], [7.219, 4.851, 18.514], [1.435, 0.508, 18.504], [4.331, 9.194, 18.486], [5.354, 1.179, 18.515], [8.249, 9.853, 18.5], [2.462, 5.514, 18.53], [0.16, 7.065, 19.332], [3.048, 2.719, 19.346], [5.944, 11.4, 19.32], [4.944, 6.408, 19.338], [7.838, 2.062, 19.36], [2.047, 10.734, 19.334], [0.666, 4.189, 20.272], [3.567, 12.866, 20.261], [6.46, 8.53, 20.232], [5.46, 3.522, 20.285], [8.363, 12.201, 20.281], [2.559, 7.862, 20.254]]}, "structure_relaxed_in_r2scan": {"lattice_angstrom": [[8.672, 0.0, 0.0], [0.0, 13.008, 0.0], [4.313, 3.865, 37.954]], "species": ["V", "V", "V", "V", "V", "V", "C", "C", "C", "C", "C", "C", "V", "V", "V", "C", "V", "V", "V", "C", "C", "C", "C", "C", "V", "V", "V", "V", "V", "V", "V", "V", "V", "V", "V", "V", "Sb", "Sb", "Sb", "Sb", "Sb", "Sb", "Ga", "Ga", "Ga", "Ga", "Ga", "Ga", "Sb", "Sb", "Sb", "Sb", "Sb", "Sb", "Ga", "Ga", "Ga", "Ga", "Ga", "Ga", "Sb", "Sb", "Sb", "Sb", "Sb", "Sb", "Ga", "Ga", "Ga", "Ga", "Ga", "Ga", "Sb", "Sb", "Sb", "Sb", "Sb", "Sb", "Ga", "Ga", "Ga", "Ga", "Ga", "Ga", "Sb", "Sb", "Sb", "Sb", "Sb", "Sb", "Ga", "Ga", "Ga", "Ga", "Ga", "Ga", "Sb", "Sb", "Sb", "Sb", "Sb", "Sb", "Ga", "Ga", "Ga", "Ga", "Ga", "Ga", "Sb", "Sb", "Sb", "Sb", "Sb", "Sb", "Ga", "Ga", "Ga", "Ga", "Ga", "Ga", "Sb", "Sb", "Sb", "Sb", "Sb", "Sb", "Ga", "Ga", "Ga", "Ga", "Ga", "Ga", "Sb", "Sb", "Sb", "Sb", "Sb", "Sb", "V", "V", "V", "V", "V", "V", "V", "V", "V", "V", "V", "V", "C", "C", "C", "V", "C", "V", "C", "V", "V", "V", "C", "V", "C", "C", "C", "C", "V", "C", "V", "C", "V", "V", "V", "V", "V", "V", "V", "V", "V", "V", "V", "V", "V", "V", "V", "V", "V", "V", "V", "V", "V", "V", "C", "C", "C", "C", "C", "C", "C", "C", "C", "C", "C", "C", "V", "V", "V", "V", "V", "V", "V", "V", "V", "V", "V", "V", "V", "V", "V", "V", "V", "V"], "cartesian_positions_angstrom": [[7.53, 1.219, -16.917], [1.758, 9.895, -16.899], [2.777, 1.893, -16.851], [5.672, 10.562, -16.849], [-0.121, 6.223, -16.875], [4.641, 5.556, -16.899], [0.806, 8.044, -16.887], [6.588, 12.382, -16.878], [3.702, 3.708, -16.889], [0.813, 1.52, -16.872], [3.71, 10.194, -16.847], [6.591, 5.858, -16.871], [0.403, 3.353, -16.019], [2.327, 6.963, -16.041], [5.202, 2.62, -16.017], [1.37, 5.162, -15.997], [3.303, 12.027, -15.96], [8.104, 11.3, -16.023], [6.187, 7.692, -15.99], [7.14, 3.024, -15.967], [1.368, 11.708, -15.925], [7.147, 9.5, -15.951], [4.248, 0.835, -15.929], [4.255, 7.364, -15.924], [6.836, 4.885, -15.161], [0.058, 8.565, -15.158], [5.852, -0.107, -15.149], [3.914, 9.249, -15.12], [1.034, 0.6, -15.132], [2.953, 4.231, -15.165], [7.173, 1.915, -14.241], [6.225, 10.071, -14.268], [1.472, 10.614, -14.207], [3.304, 1.367, -14.227], [0.429, 5.589, -14.354], [4.266, 6.291, -14.209], [6.971, 7.126, -13.48], [2.097, 7.93, -13.497], [4.969, 3.59, -13.461], [0.963, 2.92, -13.442], [7.952, 12.247, -13.454], [4.026, 11.563, -13.381], [3.083, 6.533, -11.33], [6.787, 2.134, -11.67], [6.304, 10.747, -11.641], [2.855, 1.984, -11.623], [1.861, 10.847, -11.619], [5.641, 6.552, -11.241], [2.276, 8.718, -9.937], [6.542, 4.314, -10.046], [2.331, 4.248, -10.113], [6.369, -0.037, -10.05], [2.06, 12.978, -9.989], [6.46, 8.699, -9.879], [0.053, 8.625, -8.454], [0.093, 4.343, -8.557], [8.552, -0.004, -8.47], [4.35, 8.752, -8.301], [4.241, 13.004, -8.456], [4.398, 4.294, -8.441], [4.333, 2.15, -6.896], [4.344, 6.488, -6.904], [4.331, 10.906, -6.841], [-0.01, 2.182, -6.948], [0.021, 6.464, -6.924], [-0.004, 10.825, -6.927], [6.504, 10.84, -5.366], [6.504, 2.168, -5.366], [6.504, 6.504, -5.366], [2.168, 10.84, -5.366], [2.168, 2.168, -5.366], [2.168, 6.504, -5.366], [6.504, 13.008, -3.833], [6.504, 4.336, -3.833], [6.504, 8.672, -3.833], [2.168, 13.008, -3.833], [2.168, 4.336, -3.833], [2.168, 8.672, -3.833], [0.0, 8.672, -2.3], [0.0, 0.0, -2.3], [0.0, 4.336, -2.3], [4.336, 8.672, -2.3], [4.336, 0.0, -2.3], [4.336, 4.336, -2.3], [0.0, 10.84, -0.766], [0.0, 2.168, -0.766], [0.0, 6.504, -0.766], [4.336, 10.84, -0.766], [4.336, 2.168, -0.766], [4.336, 6.504, -0.766], [2.168, 6.504, 0.766], [2.168, 10.84, 0.766], [2.168, 2.168, 0.766], [6.504, 6.504, 0.766], [6.504, 10.84, 0.766], [6.504, 2.168, 0.766], [2.168, 8.672, 2.3], [2.168, 13.008, 2.3], [2.168, 4.336, 2.3], [6.504, 8.672, 2.3], [6.504, 13.008, 2.3], [6.504, 4.336, 2.3], [4.336, 4.336, 3.833], [4.336, 8.672, 3.833], [4.336, 0.0, 3.833], [0.0, 4.336, 3.833], [0.0, 8.672, 3.833], [0.0, 0.0, 3.833], [4.336, 6.504, 5.366], [4.336, 10.84, 5.366], [4.336, 2.168, 5.366], [0.0, 6.504, 5.366], [0.0, 10.84, 5.366], [0.0, 2.168, 5.366], [6.48, 2.066, 6.912], [6.527, 6.585, 6.915], [6.546, 10.746, 7.028], [2.186, 2.159, 6.831], [2.174, 6.553, 6.902], [2.109, 10.871, 6.916], [2.227, 4.332, 8.307], [6.537, 4.305, 8.297], [2.095, 0.073, 8.437], [1.964, 8.718, 8.528], [6.28, 8.586, 8.654], [6.553, -0.028, 8.625], [0.067, 3.615, 9.65], [4.376, 4.188, 9.858], [4.264, 12.64, 10.017], [0.134, 0.856, 10.216], [8.464, 8.452, 10.288], [3.06, 9.553, 10.757], [0.779, 11.126, 11.466], [5.74, 10.287, 11.507], [3.853, 6.484, 11.451], [8.511, 5.64, 11.51], [2.758, 1.755, 11.553], [6.356, 2.31, 11.598], [0.234, 2.791, 12.226], [3.424, 11.746, 12.325], [7.343, 12.784, 12.273], [1.594, 7.797, 12.444], [6.491, 7.493, 12.319], [4.352, 3.82, 12.408], [0.94, 0.247, 13.195], [3.84, 8.875, 13.15], [7.763, 9.477, 13.164], [4.75, 0.792, 13.214], [1.889, 5.184, 13.246], [6.683, 4.515, 13.245], [6.366, 12.905, 14.018], [0.623, 8.558, 14.008], [3.488, 10.708, 14.04], [1.528, 10.395, 14.033], [6.355, 6.378, 14.018], [5.439, 11.112, 14.066], [0.569, 2.058, 14.084], [8.304, 6.757, 14.075], [4.411, 6.094, 14.055], [2.503, 2.459, 14.143], [3.46, 4.258, 14.101], [7.291, 1.723, 14.119], [1.136, 12.227, 14.918], [6.956, 10.044, 14.9], [4.048, 7.913, 14.918], [4.017, 1.366, 14.959], [7.849, 11.87, 14.916], [1.136, 5.691, 14.966], [2.083, 7.524, 14.92], [6.893, 3.566, 14.972], [6.004, 8.199, 14.931], [0.173, 3.854, 14.999], [4.94, 3.194, 14.978], [3.081, 12.517, 14.983], [6.56, 5.427, 15.804], [0.766, 1.045, 15.814], [3.692, 9.732, 15.783], [2.707, 4.773, 15.838], [5.596, 0.411, 15.81], [8.508, 9.074, 15.785], [7.067, 2.509, 16.719], [1.28, 11.17, 16.683], [4.184, 6.848, 16.69], [3.182, 1.887, 16.713], [6.096, 10.56, 16.671], [0.291, 6.221, 16.698], [6.667, 7.765, 17.498], [0.876, 3.42, 17.529], [3.775, 12.089, 17.518], [4.802, 4.074, 17.566], [7.7, 12.744, 17.55], [1.923, 8.407, 17.548], [5.742, 5.896, 17.57], [8.63, 1.555, 17.586], [2.852, 10.227, 17.557], [2.834, 3.712, 17.6], [5.734, 12.383, 17.576], [8.626, 8.053, 17.569], [0.522, 5.224, 18.448], [3.414, 0.883, 18.448], [6.31, 9.567, 18.424], [6.292, 3.05, 18.472], [0.511, 11.718, 18.454], [3.411, 7.384, 18.448], [7.228, 4.871, 18.478], [1.444, 0.529, 18.477], [4.341, 9.21, 18.463], [5.373, 1.182, 18.508], [8.268, 9.851, 18.493], [2.48, 5.518, 18.512], [0.176, 7.054, 19.323], [3.066, 2.708, 19.334], [5.962, 11.388, 19.315], [4.98, 6.445, 19.326], [7.859, 2.1, 19.35], [2.08, 10.773, 19.326], [0.639, 4.2, 20.231], [3.544, 12.87, 20.22], [6.444, 8.538, 20.198], [5.49, 3.536, 20.248], [8.394, 12.203, 20.248], [2.583, 7.871, 20.211]]}}], "notes_on_the_results": {"notes": ["in cell 1 the two interfaces together are rich in the semiconductor's anions, as the search could choose among a face's endings and add atoms; a real contact with fewer to draw on could have another barrier", "the search could add or remove atoms at the chemical potentials given, as if from a reservoir, and the interface energy includes what that gained; had the two crystals been their only source, with pure elements left over, the same cells would give 1.62 J/m², or less if those elements reacted in turn", "the calculated gap is 0.2 to 0.4 eV narrower than the measured one"]}, "run_times": ["structure search with the learned potential PET-MAD, 3 runs (222 to 271 atoms): 967 to 1,237 s each on 16 vCPUs (Intel Xeon).", "r²SCAN relaxation in our DFT code (222 atoms): 583 s on 60 vCPUs (AMD EPYC).", "r²SCAN single point in our DFT code (222 atoms): 470 s on 60 vCPUs (AMD EPYC)."]}